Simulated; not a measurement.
{"formula": "Zn5Ga4", "space_group": "I4/mmm", "property": "Bader charges", "method": {"name": "r²SCAN, with Bader's analysis of the density", "program": "our DFT code", "known_error": "In our tests on over 100 crystals, our DFT code's and VASP's mean charges of an element differed by 0.01 e in the median, and by about 0.3 e at most, in perchlorates, where our DFT code's match a calculation with all the electrons."}, "notes": ["A Bader charge is not an oxidation state: in a salt it's usually smaller, and in an alloy it also counts how the atoms share the space.", "Our own script averages the atoms' charges, and gives any maximum of the density on a bond between two like atoms of a non-metal or metalloid to those atoms.", "Electrons between the atoms, as in an electride, count as an atom's unless the density has a maximum there."], "values": {"mean_charges_e": {"Zn": 0.01, "Ga": -0.01}, "mean_basin_volumes_Å3": {"Zn": 15.7, "Ga": 17.3}}, "structure": {"cell": {"a": 10.805, "c": 2.531}, "sites": [["Zn", "2a", 0, 0, 0], ["Zn", "8h", 0.3327, 0.3327, 0], ["Ga", "8i", 0.3243, 0, 0]], "relaxed_in": "r²SCAN", "starting_structure": "a calculated one from the Alexandria database"}, "ground_state": {"method": "r²SCAN", "program": "our DFT code", "energy_above_hull_meV_per_atom": 113, "magnetic_order": "none"}, "run_times": {"this_property": ["Our DFT code, r²SCAN single point with Bader charges (9 atoms, 625 k-points): 17 s on 4 vCPUs (AMD EPYC)."]}}